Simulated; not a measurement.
{"material": "amorphous SiO₂/largely crystalline HfO₂ with an oxide layer of 75% W and 25% Y", "family": "dipole layers between amorphous silica and largely crystalline hafnia", "design": {"dopant": "Y", "codopant": "W", "share": 75}, "added_cations_1e14_per_cm2": {"W": 5.44, "Y": 1.81}, "method": "Learned potentials made this structure. NEP89 quenched the two films, and PET-MAD relaxed them, and then, with every mass set to 25 u, melted the middle of the stack at 5000 K, held it at 3200 K for 4.5 ps, cooled it to 1400 K in 9 ps and then to 100 K, and relaxed it. r²SCAN at 500 eV (PAW, Γ point, dipole correction) then relaxed it for up to 12 steps, towards 0.12 eV/Å. Atoms tagged 0 stayed where the potentials put them, and those tagged 2 moved as one body. The undoped stacks' and crystalline oxides' values were calculated beforehand in the DFT code, with the same PAW files. A threshold shift is the vacuum step of a blank, which is the same stack with a layer of HfO₂, less this stack's.", "check_against_measurements": "This method missed its check: for six elements, differences between mean shifts were 0.32 V off, where 0.25 was allowed and predicting no change gives 0.44. That supports a large change's direction, and not its size. The other quantities are unchecked. No measured shift was compared for W. Measured with Y alone, in other stacks: −0.14 V for 0.1 nm of its oxide, and −0.22 V for 0.7 nm (Zheng et al., IEEE Transactions on Electron Devices, 2022).", "limits": "There is no silicon channel, gate metal or fixed charge, and the layer was put at the interface by hand. The potentials have no explicit long-range electrostatics. PET-MAD's energies favour large dipoles more than r²SCAN's do, so it probably exaggerates differences between layers. The slab's free faces can set its gap. The melt's height is fixed by an assumed volume for each oxide, which the added thickness mostly repeats.", "note": "This is one small glass. Its step scatters from glass to glass by 0.6 to 1.2 V, depending on the layer, so only the mean of many is a prediction. A state's shares are as the DFT code divides it among the atoms, and another division would give other shares.", "zero_of_the_shifts": "The blank only adds HfO₂ to HfO₂, which should shift nothing, yet its vacuum step lies 0.26 ± 0.05 V from that of the stack with no layer, for an unknown cause. So the zero of these shifts is unsure by about that much, and those from the blank were mostly more negative than the measured ones. This layer's mean shift is negative from the blank and positive from the stack with no layer, so the calculation doesn't show which way it moves a threshold.", "threshold_shift_of_all_cells_V": {"mean": -0.235, "standard_error": 0.076, "cells": 127, "mean_from_the_stack_with_no_layer": 0.027}, "r2SCAN": {"vacuum_step_hafnia_less_silica_eV": -1.533, "slab_gap_eV": 2.734, "highest_filled_state_shares": {"O": 0.96, "Si": 0.04, "Hf": 0.0, "W": 0.0, "Y": 0.0}, "lowest_empty_state_shares": {"O": 0.36, "Si": 0.01, "Hf": 0.02, "W": 0.59, "Y": 0.02}, "threshold_shift_V": -0.026, "largest_force_left_eV_per_angstrom": 0.111, "dopants": {"W": {"effective_coordination_number": 4.19, "oxygen_bond_angstrom": 1.805, "share_of_its_oxygens_on_Si": 0.08, "share_of_its_oxygens_on_Hf": 0.48}, "Y": {"effective_coordination_number": 5.05, "oxygen_bond_angstrom": 2.224, "share_of_its_oxygens_on_Si": 0.18, "share_of_its_oxygens_on_Hf": 0.27}}, "Si_O_Si_bridges": 47, "oxygens_on_one_Si": 3, "O_O_bonds": 0}, "structure_from_the_learned_potentials": {"cell_angstrom": [10.5, 10.5, 31.0], "elements": "O O Si O O O O Si Si O O Si O O O Si O O Si Si Si O O Si O O O Si O O Si Si O O O O O Si Si O O O Si Si O O Si O O Si O O O O O O O O O Si O Si Si O O O O Si Si O O Si O Hf O Hf O Hf Hf O O Hf Hf O O O O Hf O O O O O O O Hf O Hf O Hf O Hf O O Hf O O Hf O O O Hf O Hf O O O O O Hf O O O Hf O O O O Hf Hf O Hf Hf Hf O O O Hf O O O O O Hf W O O O O O O Y O O O W O O O W O O O O O O O W W O O Y W", "tags": "01110100010100111001001000001100110001001010111011101010000110101111011111221112112122221122211211111212211122222222111112111212122112122221122211111111111111111111111111111", "positions_angstrom": [[2.293, 9.936, 7.471], [7.664, 0.466, 10.437], [4.036, 0.043, 12.041], [2.537, 5.402, 10.954], [10.026, 10.475, 7.676], [9.179, 7.42, 12.47], [7.614, 9.796, 6.367], [3.198, 8.731, 6.876], [0.568, 2.601, 8.944], [4.513, 9.284, 12.975], [9.346, 1.275, 5.579], [5.586, 8.66, 14.043], [1.461, 1.271, 8.952], [9.196, 4.045, 5.711], [5.794, 3.483, 12.678], [6.452, 5.838, 10.024], [6.687, 7.667, 13.311], [6.15, 9.936, 8.523], [1.002, 10.329, 8.37], [7.222, 3.828, 11.932], [3.392, 6.002, 7.753], [3.493, 7.612, 8.029], [0.765, 4.39, 14.896], [0.441, 7.893, 6.076], [5.853, 1.203, 6.561], [0.282, 7.858, 7.718], [1.754, 5.787, 7.819], [6.083, 5.442, 7.018], [7.085, 4.374, 10.379], [5.0, 0.137, 10.733], [0.398, 6.431, 8.528], [9.341, 2.633, 6.5], [5.017, 5.856, 10.766], [4.204, 3.257, 10.709], [2.081, 8.043, 5.804], [0.166, 2.857, 7.402], [4.703, 9.292, 6.395], [3.862, 4.798, 10.32], [6.062, 10.117, 6.906], [10.09, 9.16, 5.495], [3.163, 1.632, 20.981], [6.029, 2.026, 9.022], [1.521, 4.274, 11.71], [9.2, 10.286, 6.271], [1.014, 9.367, 9.668], [1.153, 3.645, 10.065], [0.994, 9.884, 11.175], [9.614, 5.577, 7.932], [10.144, 0.316, 11.334], [4.246, 2.996, 12.318], [9.614, 2.19, 9.628], [6.267, 6.156, 8.461], [2.868, 3.748, 12.757], [4.55, 5.86, 6.552], [2.439, 10.422, 11.672], [10.116, 6.56, 5.564], [7.469, 5.895, 6.245], [5.995, 3.833, 7.022], [8.076, 2.392, 7.48], [6.2, 0.54, 9.717], [4.193, 1.453, 12.807], [9.087, 5.544, 6.356], [8.942, 1.406, 10.836], [3.85, 4.76, 8.722], [0.787, 8.483, 12.079], [0.597, 5.599, 12.322], [7.315, 6.985, 10.777], [0.111, 6.981, 11.688], [6.465, 2.39, 7.504], [8.231, 2.532, 11.837], [0.118, 6.761, 10.081], [7.658, 6.791, 12.353], [6.546, 4.666, 21.871], [7.96, 0.543, 21.373], [4.678, 0.539, 23.496], [8.171, 1.801, 25.074], [9.938, 7.245, 21.623], [1.196, 6.049, 21.329], [4.646, 0.403, 21.378], [6.416, 2.952, 25.503], [7.74, 4.393, 16.587], [10.077, 0.907, 17.297], [9.917, 4.386, 23.972], [0.504, 2.4, 21.176], [4.678, 5.788, 23.49], [9.924, 0.51, 25.449], [1.167, 0.544, 23.491], [4.672, 7.048, 25.072], [8.817, 10.035, 15.775], [1.389, 9.934, 19.879], [9.926, 8.201, 25.501], [8.174, 8.517, 23.688], [4.675, 8.515, 23.683], [6.424, 9.83, 21.94], [2.986, 7.161, 21.365], [4.671, 1.801, 25.074], [6.131, 1.71, 21.037], [4.554, 5.801, 21.267], [7.905, 9.826, 19.818], [6.549, 3.468, 20.238], [6.418, 9.925, 17.383], [1.168, 1.801, 25.073], [8.709, 3.22, 14.388], [1.167, 3.268, 23.682], [1.17, 7.052, 25.068], [1.1, 7.442, 19.699], [1.448, 9.685, 15.165], [1.521, 0.666, 21.399], [6.427, 0.51, 25.446], [4.67, 3.262, 23.68], [2.92, 5.759, 25.434], [9.923, 9.638, 23.975], [8.166, 5.794, 23.491], [2.919, 4.382, 23.969], [8.168, 3.267, 23.684], [1.162, 5.792, 23.488], [10.139, 2.482, 18.614], [5.043, 4.819, 16.514], [9.886, 10.147, 21.629], [10.041, 8.808, 19.947], [4.748, 9.574, 19.825], [2.921, 8.199, 25.5], [4.921, 4.491, 19.888], [4.501, 6.904, 17.042], [4.258, 7.047, 19.085], [6.421, 5.759, 25.448], [1.741, 0.72, 17.548], [6.421, 8.2, 25.505], [6.449, 8.407, 19.456], [6.426, 9.634, 23.977], [8.178, 0.543, 23.493], [2.901, 8.462, 19.846], [8.256, 6.149, 21.362], [6.419, 4.386, 23.974], [3.146, 8.652, 17.512], [9.918, 2.952, 25.501], [2.921, 0.509, 25.442], [8.172, 7.048, 25.076], [2.92, 2.95, 25.5], [8.438, 2.428, 20.698], [2.963, 9.706, 21.874], [1.173, 8.518, 23.678], [9.917, 5.76, 25.444], [2.924, 9.634, 23.975], [7.157, 0.304, 16.102], [9.944, 0.87, 13.704], [4.918, 7.889, 15.303], [0.358, 2.019, 15.798], [2.845, 4.745, 21.86], [10.417, 5.837, 17.209], [3.974, 0.389, 15.853], [10.098, 9.234, 14.085], [6.093, 2.848, 18.261], [9.981, 9.622, 18.132], [8.267, 4.728, 19.671], [2.599, 10.096, 16.486], [8.471, 7.392, 19.566], [2.658, 6.179, 16.295], [6.468, 7.221, 17.729], [6.241, 3.482, 16.636], [0.685, 4.788, 19.755], [7.723, 5.206, 12.71], [8.138, 1.562, 17.067], [0.505, 3.143, 12.52], [9.785, 4.658, 21.819], [6.15, 1.987, 15.574], [0.253, 7.234, 14.857], [10.273, 2.582, 14.138], [0.957, 5.892, 15.778], [6.487, 9.944, 14.559], [6.345, 7.09, 20.988], [8.371, 6.081, 17.874], [10.03, 3.438, 20.143]]}, "structure_after_r2SCAN": {"cell_angstrom": [10.5, 10.5, 31.0], "elements": "O O Si O O O O Si Si O O Si O O O Si O O Si Si Si O O Si O O O Si O O Si Si O O O O O Si Si O O O Si Si O O Si O O Si O O O O O O O O O Si O Si Si O O O O Si Si O O Si O Hf O Hf O Hf Hf O O Hf Hf O O O O Hf O O O O O O O Hf O Hf O Hf O Hf O O Hf O O Hf O O O Hf O Hf O O O O O Hf O O O Hf O O O O Hf Hf O Hf Hf Hf O O O Hf O O O O O Hf W O O O O O O Y O O O W O O O W O O O O O O O W W O O Y W", "tags": "01110100010100111001001000001100110001001010111011101010000110101111011111221112112122221122211211111212211122222222111112111212122112122221122211111111111111111111111111111", "positions_angstrom": [[2.293, 9.936, 7.471], [7.663, 0.459, 10.428], [4.045, 0.019, 12.044], [2.553, 5.395, 10.949], [10.026, 10.475, 7.676], [9.199, 7.357, 12.495], [7.614, 9.796, 6.367], [3.198, 8.731, 6.876], [0.568, 2.601, 8.944], [4.55, 9.274, 12.986], [9.346, 1.275, 5.579], [5.632, 8.647, 14.041], [1.461, 1.271, 8.952], [9.196, 4.045, 5.711], [5.806, 3.434, 12.652], [6.469, 5.819, 10.02], [6.711, 7.636, 13.31], [6.15, 9.936, 8.523], [1.002, 10.329, 8.37], [7.229, 3.796, 11.914], [3.392, 6.002, 7.753], [3.493, 7.612, 8.029], [0.896, 4.301, 14.889], [0.441, 7.893, 6.076], [5.853, 1.203, 6.561], [0.282, 7.858, 7.718], [1.754, 5.787, 7.819], [6.083, 5.442, 7.018], [7.102, 4.352, 10.364], [5.004, 0.135, 10.736], [0.398, 6.431, 8.528], [9.341, 2.633, 6.5], [5.039, 5.826, 10.77], [4.193, 3.238, 10.697], [2.081, 8.043, 5.804], [0.166, 2.857, 7.402], [4.703, 9.292, 6.395], [3.876, 4.786, 10.317], [6.062, 10.117, 6.906], [10.09, 9.16, 5.495], [3.289, 1.631, 20.97], [6.029, 2.026, 9.022], [1.542, 4.254, 11.692], [9.2, 10.286, 6.271], [1.031, 9.354, 9.657], [1.159, 3.644, 10.058], [0.998, 9.857, 11.166], [9.614, 5.577, 7.932], [10.15, 0.293, 11.309], [4.25, 2.973, 12.306], [9.618, 2.187, 9.628], [6.267, 6.156, 8.461], [2.891, 3.748, 12.753], [4.55, 5.86, 6.552], [2.447, 10.366, 11.685], [10.116, 6.56, 5.564], [7.469, 5.895, 6.245], [5.995, 3.833, 7.022], [8.076, 2.392, 7.48], [6.199, 0.539, 9.713], [4.166, 1.434, 12.805], [9.087, 5.544, 6.356], [8.948, 1.387, 10.827], [3.85, 4.76, 8.722], [0.784, 8.451, 12.063], [0.606, 5.556, 12.313], [7.338, 6.955, 10.782], [0.119, 6.942, 11.69], [6.465, 2.39, 7.504], [8.246, 2.51, 11.837], [0.115, 6.741, 10.083], [7.673, 6.751, 12.356], [6.672, 4.687, 21.878], [8.079, 0.555, 21.382], [4.801, 0.576, 23.507], [8.293, 1.838, 25.086], [10.063, 7.257, 21.632], [1.33, 6.067, 21.332], [4.773, 0.409, 21.382], [6.539, 2.989, 25.515], [7.957, 4.389, 16.583], [10.204, 0.908, 17.308], [10.04, 4.423, 23.984], [0.657, 2.43, 21.167], [4.801, 5.826, 23.502], [10.046, 0.547, 25.46], [1.29, 0.581, 23.503], [4.795, 7.085, 25.083], [8.893, 9.954, 15.774], [1.511, 9.942, 19.894], [10.049, 8.238, 25.513], [8.297, 8.554, 23.7], [4.798, 8.552, 23.695], [6.546, 9.854, 21.955], [3.125, 7.181, 21.352], [4.794, 1.838, 25.086], [6.255, 1.721, 21.031], [4.686, 5.814, 21.264], [8.03, 9.829, 19.836], [6.678, 3.484, 20.252], [6.525, 9.916, 17.386], [1.291, 1.838, 25.085], [8.827, 3.162, 14.388], [1.29, 3.305, 23.694], [1.293, 7.089, 25.08], [1.224, 7.449, 19.708], [1.509, 9.636, 15.224], [1.654, 0.68, 21.407], [6.55, 0.548, 25.458], [4.793, 3.3, 23.691], [3.043, 5.796, 25.445], [10.046, 9.675, 23.987], [8.289, 5.831, 23.503], [3.042, 4.419, 23.981], [8.291, 3.304, 23.696], [1.285, 5.829, 23.5], [10.232, 2.478, 18.627], [5.267, 4.802, 16.516], [10.007, 10.164, 21.643], [10.167, 8.828, 19.967], [4.878, 9.573, 19.836], [3.044, 8.236, 25.511], [5.045, 4.493, 19.892], [4.643, 6.862, 17.048], [4.416, 7.05, 19.091], [6.544, 5.796, 25.459], [1.876, 0.713, 17.573], [6.544, 8.238, 25.517], [6.576, 8.4, 19.451], [6.549, 9.671, 23.989], [8.301, 0.58, 23.505], [3.029, 8.471, 19.832], [8.384, 6.167, 21.372], [6.542, 4.423, 23.986], [3.247, 8.613, 17.526], [10.041, 2.99, 25.513], [3.044, 0.546, 25.454], [8.295, 7.086, 25.087], [3.042, 2.987, 25.511], [8.572, 2.446, 20.741], [3.091, 9.728, 21.89], [1.296, 8.555, 23.689], [10.04, 5.797, 25.455], [3.047, 9.671, 23.986], [7.253, 0.272, 16.078], [10.026, 0.8, 13.696], [4.994, 7.874, 15.316], [0.491, 1.944, 15.782], [2.964, 4.775, 21.861], [10.57, 5.835, 17.165], [4.071, 0.316, 15.82], [10.193, 9.169, 14.125], [6.318, 2.873, 18.268], [10.107, 9.626, 18.142], [8.386, 4.741, 19.675], [2.695, 10.064, 16.507], [8.596, 7.397, 19.572], [2.82, 6.091, 16.29], [6.608, 7.195, 17.73], [6.464, 3.464, 16.627], [0.796, 4.799, 19.754], [7.714, 5.166, 12.715], [8.268, 1.543, 17.002], [0.554, 3.094, 12.494], [9.905, 4.666, 21.827], [6.267, 1.967, 15.564], [0.476, 7.146, 14.761], [10.381, 2.509, 14.127], [1.123, 5.82, 15.743], [6.556, 9.919, 14.545], [6.476, 7.105, 20.999], [8.533, 6.091, 17.876], [10.147, 3.451, 20.154]]}, "run_times": ["melt and quench of 2 cells with the learned potential PET-MAD, 64 runs (173 atoms): 2,105 to 6,368 s each on 4 vCPUs (AMD EPYC, Intel Xeon).", "r²SCAN relaxation, 128 runs (173 atoms): 142 to 796 s each on 16 vCPUs (AMD EPYC, Intel Xeon).", "HSE06 single point, 4 runs (173 atoms): 520 to 941 s each on 16 vCPUs (AMD EPYC, Intel Xeon)."]}